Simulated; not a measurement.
{"series": "A radical breaks one of a surface atom's bonds (the etchant: X; the surface: Si(100)-(2×1), with one X on each dimer atom; the site: 1; the bond: to *Si (a back bond); the atom's end groups: X; the atom's bonds to the solid: 3; the atom that the radical attacks: the reacting one; the O atoms in its back bonds: 1)", "what_changes": "the halogen X", "about": "These values are gathered from the members' own records, and the series may have further members that aren't given here. A pair of members is compared in the methods that have both. The methods disagree on it if two put it in opposite orders, each by more than any stated margin, and it's otherwise too close to tell if one is within that margin. Signs are counted likewise. A percentage is null where the mean size is within the margin. Agreement between methods doesn't show that they're right.", "quantities": [{"quantity": "the reaction energy, in eV", "methods_and_checks": ["Plane-wave PAW DFT on slabs in the DFT code, with no zero-point terms. A learned potential proposed the structures, r²SCAN+rVV10 converged them, and any other method is a single point on those. For five abstractions of H from silanes and germane by H or Br atoms in the gas, whose measured activation energies are 0.03 to 0.22 eV, r²SCAN+rVV10 and HSE06-D3(BJ) gave no barrier, and CCSD(T) on r²SCAN+rVV10's paths was 67% too low, so all missed our mark. The highest step of one atom's removal didn't predict the measured activation energies of eight whole etches of Si and SiO₂, and missed our mark. Three of those, all by halogens or their atoms, had a stage for which no path to a stable product was found, and the other five were off by 0.8 eV on average (about 80%). RPBE has no dispersion term, so can put a state that dispersion binds, as it does a large adsorbed molecule, far too high. The methods' agreement is therefore also counted without it. A value “on a cluster” is a hybrid's on the slab, corrected to the named method on a cluster that is cut from it, and so isn't independent of that hybrid's."], "members": [{"member": "F", "note": "Its own record lists a doubt.", "r²SCAN+rVV10": -4.47, "CCSD(T) on a cluster": -4.34, "HSE06-D3(BJ)": -4.21, "rev-vdW-DF2": -4.52, "RPBE": -4.05, "ωB97M-V on a cluster": -4.35}, {"member": "Cl", "note": "Its own record lists a doubt. A search for the etchant's first reaction there has a record of its own.", "r²SCAN+rVV10": -2.1, "CCSD(T) on a cluster": -1.89, "HSE06-D3(BJ)": -2.01, "rev-vdW-DF2": -2.02, "RPBE": -1.33, "ωB97M-V on a cluster": -2.04}], "agreement": {"margin": 0.03, "all methods but CCSD(T) on a cluster and RPBE and ωB97M-V on a cluster": {"on_each_member's_sign": {"agree": 2, "disagree": 0}, "on_each_pair's_order": {"agree": 1, "disagree": 0}}, "all methods": {"on_each_member's_sign": {"agree": 2, "disagree": 0}, "on_each_pair's_order": {"agree": 1, "disagree": 0}}, "HSE06-D3(BJ) against r²SCAN+rVV10": {"on_each_member's_sign": {"agree": 2, "disagree": 0}, "on_each_pair's_order": {"agree": 1, "disagree": 0}, "mean_difference": 0.175, "mean_absolute_difference_as_percent_of_the_mean_size": 5.3, "mean_absolute_difference_in_changes_between_members_as_percent_of_their_mean_size": 7.2}, "rev-vdW-DF2 against r²SCAN+rVV10": {"on_each_member's_sign": {"agree": 2, "disagree": 0}, "on_each_pair's_order": {"agree": 1, "disagree": 0}, "mean_difference": 0.015, "mean_absolute_difference_as_percent_of_the_mean_size": 2.0, "mean_absolute_difference_in_changes_between_members_as_percent_of_their_mean_size": 5.5}, "CCSD(T) on a cluster against r²SCAN+rVV10": {"on_each_member's_sign": {"agree": 2, "disagree": 0}, "on_each_pair's_order": {"agree": 1, "disagree": 0}, "mean_difference": 0.17, "mean_absolute_difference_as_percent_of_the_mean_size": 5.2, "mean_absolute_difference_in_changes_between_members_as_percent_of_their_mean_size": 3.4}, "RPBE against r²SCAN+rVV10": {"on_each_member's_sign": {"agree": 2, "disagree": 0}, "on_each_pair's_order": {"agree": 1, "disagree": 0}, "mean_difference": 0.595, "mean_absolute_difference_as_percent_of_the_mean_size": 18.1, "mean_absolute_difference_in_changes_between_members_as_percent_of_their_mean_size": 14.8}, "ωB97M-V on a cluster against r²SCAN+rVV10": {"on_each_member's_sign": {"agree": 2, "disagree": 0}, "on_each_pair's_order": {"agree": 1, "disagree": 0}, "mean_difference": 0.09, "mean_absolute_difference_as_percent_of_the_mean_size": 2.7, "mean_absolute_difference_in_changes_between_members_as_percent_of_their_mean_size": 2.5}}}]}